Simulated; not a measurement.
{"formula": "RuO(PO4)", "space_group": "C2/c", "property": "effective masses", "method": {"name": "r²SCAN without spin–orbit coupling or phonons, as the bare bands' conductivity masses, averaged over each edge's carriers at 300 K", "program": "The DFT code and BoltzTraP2 26.3.1", "known_error": "We have no test on magnets, whose masses depend strongly on the functional."}, "notes": ["A carrier's mass is the harmonic mean over directions.", "The distance to the next band is the least at one k-point, among the states within 0.1 eV of the edge.", "The moments are held in their order, which a real crystal may have lost at 300 K. Another order, even of nearly the same energy, can halve or double a heavy mass.", "The remaining notes are on the crystal's structure and ground state.", "r²SCAN can choose the wrong magnetic order, or give one to a crystal that really has none."], "caution": "Some of these results are doubtful; see the notes after them.", "values": {"electron_mass_mₑ": 1.7, "electron_masses_by_direction_mₑ": {"at 13° from the normal to the ab plane": 1.2, "along b": 2.1, "at 13° from a": 2.5}, "electron_density_of_states_mass_mₑ": 1.5, "effective_density_of_conduction_states_at_300_K_per_cm3": 4.5e+19, "distance_to_the_next_conduction_band_of_its_spin_eV": 0.32, "hole_mass_mₑ": 1.2, "hole_masses_by_direction_mₑ": {"at 3° from c": 0.43, "at 3° from the normal to the bc plane": 6.2, "along b": 8.9}, "hole_density_of_states_mass_mₑ": 3.5, "effective_density_of_valence_states_at_300_K_per_cm3": 1.6e+20, "distance_to_the_next_valence_band_of_its_spin_eV": 0.0}, "structure": {"cell": {"a": 7.287, "b": 7.187, "c": 7.175, "beta": 119.74}, "sites": [["Ru", "4a", 0, 0, 0], ["P", "4e", 0, 0.3809, 0.25], ["O", "4e", 0, 0.9371, 0.25], ["O", "8f", -0.0084, 0.2623, 0.0668], ["O", "8f", 0.1903, 0.5114, 0.3423]], "relaxed_in": "r²SCAN", "starting_structure": "a calculated one from the Alexandria database"}, "ground_state": {"method": "r²SCAN", "program": "dft", "energy_above_hull_meV_per_atom": 7, "magnetic_order": "antiferromagnetic"}, "notes_on_the_results": {"notes": ["The gap of these bands, 0.57 eV, is well under HSE06's, 1.81, but HSE06 can overstate the gaps of such compounds, so either may be the nearer.", "The real crystal may be a metal, without these band edges.", "The magnetic cell is twice as large as the crystal's primitive cell. That folds the bands, so the next band can be the same one, brought from another wavevector.", "The remaining notes are on the crystal's structure and ground state.", "The crystal lies 7 meV per atom above another structure of this formula, one from our own calculations in space group C2/c too but with its atoms arranged differently.", "Without a U, the gap in r²SCAN of a compound with moments on an open d shell can be several times too narrow.", "The ground state leaves out spin–orbit coupling, which is strong on Ru, and can change or remove the moments, and with them the order and any gap."]}, "run_times": {"this_property": ["r²SCAN single point with band energies, 6 runs (28 atoms, 120 k-points, spin-polarised): from 20 s (bands at 51 k-points) to 44 s (bands at 320 k-points) on 16 vCPUs (AMD EPYC), summing to 3.6 min.", "BoltzTraP2, band interpolation and Boltzmann transport (28 atoms, 16 bands, 629 irreducible k-points): 37 s on 4 vCPUs (AMD EPYC).", "Together these used 60 vCPU-minutes."]}}